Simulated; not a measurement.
{"formula": "Cd4As2I3", "space_group": "Pa-3", "property": "a calculation that gave no result", "of": "the gap in a hybrid made for molecules, with unscreened exchange at long range", "method": {"name": "a long-range corrected hybrid, starting from the crystal as relaxed in r²SCAN+rVV10", "program": "The DFT code and perhaps", "settings": {"hybrid": "LC-wPBE"}, "in_general": "CAM-B3LYP (Yanai et al., 2004) and LC-ωPBE (Vydrov and Scuseria, 2006) lack a crystal's screening. Spin–orbit coupling and zero-point motion are left out. Allowing for those, in our tests CAM-B3LYP's gaps were 1 to 3 eV too wide in semiconductors and main-group oxides, and LC-ωPBE's 4 to 5, reaching 5 and 7 with partly filled d shells. CAM-B3LYP was within about 1 eV in alkali halides and alkaline-earth fluorides. The DFT code gives the levels and the moments. Our own scripts find the band edges, taking levels between the k-mesh's points from a like hybrid of shorter range."}, "notes": ["Its times may leave out other runs that it had begun."], "structure": {"cell": {"a": 13.018}, "sites": [["Cd", "8c", 0.2174, 0.2174, 0.2174], ["Cd", "24d", 0.0003, 0.244, 0.5332], ["As", "8c", 0.1029, 0.1029, 0.1029], ["As", "8c", 0.4465, 0.4465, 0.4465], ["I", "24d", 0.0619, 0.7427, 0.6879]], "relaxed_in": "r²SCAN+rVV10", "starting_structure": "a measured one from the Crystallography Open Database"}, "notes_on_the_results": {"notes": ["The run of LC-ωPBE didn't finish."]}, "run_times": {"this_calculation": ["LC-ωPBE single point (72 atoms, 4 k-points): 38 min on 32 vCPUs (Intel Xeon).", "The DFT code, double-range-separated hybrid single point with band energies, unfinished (72 atoms, 4 k-points, bands at 1 k-point): 19 h on 32 vCPUs (AMD EPYC).", "Together these used 620 vCPU-hours."]}}